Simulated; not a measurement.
{"property": "migration barrier, by several methods", "host": "AlN", "host_structure": "wurtzite", "defect": "interstitial Ge", "charge": 4, "unpaired_electrons": 0, "definition": "The highest point of the lowest path that was found on which the guest can travel without end in at least one direction, counted from the defect's lowest form (a form is a relaxed local minimum), at a fixed charge and spin. As for diffusion in equilibrium, the path needn't pass through that form, though a guest that starts there has to get out of it first. The guest may take a host atom's site while that atom stays beside it (within 3.3 Å for the lowest form, unless the path has a lower one, and about 4.7 Å on the way, or 0.3 Å more in the larger cell). It leaves out the energy to form the defect, and any trapping at others. That path is r²SCAN's, for travel within the (0 0 1) plane. A rough first look in r²SCAN tried the charges +4, +2 and 0. This one was taken as the lowest of those over part of the gap. It needn't be the stable one at a given Fermi level.", "in_every_method": "The structures are r²SCAN's, in fixed supercells on the host's r²SCAN lattice, and the other methods' values are at those. A method shares the doubts of those that it builds on. There is no zero-point, thermal or spin–orbit term, and the two functionals have no added dispersion term. The values are for supercells with no spin polarisation, and a state with opposite moments on two parts of the defect can be lower. A charged cell has a uniform background, and no correction, which would nearly cancel in a barrier.", "check_against_measurements": "Only the two functionals were set against measurements of anything like this defect. The search can miss a lower form or path, which no later method would mend, and a measured barrier can include trapping or be along a harder direction.", "methods": [{"method": "r²SCAN", "program": "dft", "how": "Plane-wave PAW DFT, on the host's r²SCAN lattice, with the supercell fixed and all atoms free. Forms were relaxed from many starts and joined by climbing-image elastic bands, in r²SCAN at 420 eV, in 96 sites with one mean-value k-point. The search then went on from its low forms and hops in 300 sites with the Γ point. In all it took 159 relaxations and 134 bands in r²SCAN. r²SCAN's barrier is from single points on the deciding structures, at 520 eV with one mean-value k-point. Those runs were made earlier, and aren't among the times below.", "known_error": "It missed 10 loosely measured barriers of interstitials, most in nitrides, by 0.43 eV on average (at worst 1.15 too low).", "doubts": ["Some of these results are doubtful; see the notes after them."], "barrier_eV": 2.42, "notes_on_the_results": {"doubts": ["In r²SCAN a form with the displaced host atom further from the guest, or the host further rearranged, lies up to 0.5 eV below the lowest compact form. It isn't the zero here, so the barrier may be too low by that much, or the defect may break up before it travels."]}}, {"method": "HSE06", "program": "dft", "how": "r²SCAN's value, plus the change from r²SCAN to HSE06 in self-consistent single points, in 96 sites at 520 eV with one mean-value k-point.", "known_error": "With its own structures it did about as well as r²SCAN on those.", "barrier_eV": 2.5}, {"method": "RPA+ on r²SCAN's orbitals", "program": "dft", "how": "r²SCAN's value, plus the change from r²SCAN to exact exchange with random-phase correlation and a local short-range correction, evaluated once on r²SCAN's orbitals. That is for the whole cell of 96 sites at 500 eV, without the cores' correlation, at the one k-point (½, ½, 0).", "known_error": "It wasn't checked on this sort of defect, and was no nearer than r²SCAN to other guests' measured barriers. Another k-point moved its change by up to 0.24 eV in a test with a small gap, and by 0.03 or less in four others.", "barrier_eV": 2.62, "each_run_with_its_scf": ["7.7 minutes on 32 vCPUs, with 18 GiB", "8.4 minutes on 32 vCPUs, with 18 GiB"]}, {"method": "RPA+ on HSE06's orbitals", "program": "dft", "how": "HSE06's value, plus the change from HSE06 to exact exchange with random-phase correlation and a local short-range correction, evaluated once on HSE06's orbitals. That is for the whole cell of 96 sites at 500 eV, without the cores' correlation, at the one k-point (½, ½, 0).", "known_error": "It wasn't checked on this sort of defect, and was no nearer than r²SCAN to other guests' measured barriers. Other k-points moved its change by up to 0.05 eV in five hops in Si and Ge.", "barrier_eV": 2.63, "each_run_with_its_scf": ["10.0 minutes on 32 vCPUs, with 25 GiB", "9.7 minutes on 32 vCPUs, with 25 GiB"]}, {"method": "CCSD(T) embedded in RPA+", "program": "dft", "how": "The value in RPA+ on HSE06's orbitals, plus the change when coupled cluster with singles, doubles and perturbative triples replaces it for 66 electrons on and around 1 Ge, 1 Al and 7 N, in the same cell and at the same k-point. It keeps about 8 to 11 virtual natural orbitals for each occupied one, with an MP2 correction for more. The rest of the crystal stays in RPA+.", "known_error": "It wasn't checked on this sort of defect, and was no nearer than r²SCAN to other guests' measured barriers. A larger region or more virtual orbitals moved it by up to 0.03 eV in five simple closed-shell hops.", "barrier_eV": 2.65, "each_run_with_its_scf_and_rpa": ["48.5 minutes on 32 vCPUs, with 41 GiB", "37.1 minutes on 32 vCPUs, with 41 GiB"]}], "warnings_in_those_runs": {"correlation_precision": "With these settings, the correlated method runs partly below double precision."}, "structures": {"about": "r²SCAN's places in the smaller cell, in Å, of the atoms near the change, at the minimum and then at the saddle, where like atoms are paired by nearness. The saddle needn't lie beside the minimum, so the arrows needn't show a single hop, and an atom's periodic image may be nearer to the guest than the place that is shown. A star marks CCSD(T)'s region.", "unit_cell_ang": [[3.107, 0.0, 0.0], [-1.553, 2.69, 0.0], [0.0, 0.0, 4.978]], "supercell_ang": [[0.0, 0.0, 9.957], [0.0, 10.762, 0.0], [-9.32, 5.381, 0.0]], "atoms": ["Ge* 0.00 0.00 0.00 → -0.65 -0.47 0.50", "Al* -0.25 1.80 -1.80 → -0.03 0.81 -1.48", "N* 1.42 1.02 -0.84 → 1.63 1.07 -0.93", "N* 0.02 0.09 1.84 → -0.04 0.05 2.08", "N* -1.45 1.03 -0.62 → -1.52 0.88 -0.48", "N* 0.01 -1.68 -0.74 → -0.04 -1.67 -0.74", "N* 0.02 0.21 -3.21 → 0.03 0.17 -3.19", "N* -0.03 3.56 -0.86 → -0.01 3.60 -0.77", "N* -1.44 2.74 -3.21 → -1.52 2.82 -3.27", "Al 0.07 3.91 -2.82 → 0.03 3.71 -2.68", "Al 1.75 0.94 -2.83 → 1.86 1.10 -2.87", "Al -1.69 0.92 -3.56 → -1.67 1.03 -3.49", "N 1.52 2.76 -3.21 → 1.59 2.85 -3.30", "N -1.53 -2.59 1.72 → -1.49 -2.49 1.67", "Al -1.63 2.86 0.02 → -1.57 2.81 -0.05", "Al 0.02 -1.77 2.37 → 0.07 -1.85 2.55", "Al -1.57 -2.62 -0.16 → -1.64 -2.74 -0.23", "Al 1.61 2.84 -0.11 → 1.60 2.82 -0.17", "Al -3.10 0.10 -0.17 → -3.24 0.08 -0.14", "Al -1.58 1.00 2.40 → -1.64 1.07 2.53", "N -3.08 0.11 1.75 → -3.08 0.10 1.78", "Al 0.01 -1.67 -2.67 → 0.00 -1.73 -2.71", "N -3.09 -1.68 -0.77 → -3.11 -1.70 -0.75", "Al 1.62 1.02 2.36 → 1.62 1.03 2.35", "Al 1.59 -2.62 -0.16 → 1.58 -2.61 -0.14", "Al 3.14 0.08 -0.18 → 3.11 0.09 -0.20"]}, "run_times": ["r²SCAN single point, in the DFT code, 2 runs (97 atoms): 8 to 9 s each on 16 vCPUs (AMD EPYC).", "HSE06 single point, in the DFT code, 2 runs (97 atoms): 27 s each on 16 vCPUs (AMD EPYC).", "RPA+ single point on r²SCAN's orbitals, in the DFT code, 2 runs (97 atoms): 464 to 505 s each on 32 vCPUs (AMD EPYC).", "RPA+ single point on HSE06's orbitals, in the DFT code, 2 runs (97 atoms): 583 to 600 s each on 32 vCPUs (AMD EPYC).", "CCSD(T) within RPA+ single point on HSE06's orbitals, in the DFT code, 2 runs (97 atoms): 2,230 to 2,912 s each on 32 vCPUs (AMD EPYC)."]}